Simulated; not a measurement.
{"formula": "Fe3Si", "space_group": "Fm-3m", "property": "sound speeds, the Debye temperature, and rough estimates of the thermal conductivity", "method": {"name": "Christoffel's equation for sound, starting from the crystal as relaxed in AM05", "program": "VASP 6.6.1", "run_in": "AM05", "by_quantity": ["Debye temperature, longitudinal speed of sound, transverse speed of sound: AM05, from the elastic constants"], "in_general": "The elastic constants, from strained cells in the ground state's own method, give the speeds and the Debye temperature. Cahill's model gives the conductivity of a glass, and Slack's formula a rough one for the crystal, with no scattering calculated and the anharmonicity guessed from Poisson's ratio. In our test on 51 measured crystals, with r²SCAN's elastic constants, Slack's was typically off by a factor of 2.6, either way. The ground state's own program gives the stresses. Our own scripts fit the elastic constants to them, and apply the published formulas."}, "structure": {"cell": {"a": 5.522}, "sites": [["Fe", "4a", 0, 0, 0], ["Fe", "8c", 0.25, 0.25, 0.25], ["Si", "4b", 0.5, 0.5, 0.5]], "relaxed_in": "AM05", "starting_structure": "a measured one from the Crystallography Open Database"}, "values": {"longitudinal_sound_speed_of_a_polycrystal_in_km/s": 6.99, "shear_sound_speed_of_a_polycrystal_in_km/s": 3.85, "Debye_mean_of_the_sound_speeds_in_km/s": 4.22, "highest_sound_speed_in_any_direction_in_km/s": 7.6, "lowest_sound_speed_in_any_direction_in_km/s": 2.91, "acoustic_impedance_of_a_polycrystal_in_MRayl": 54.0, "Debye_temperature_from_the_elastic_constants_in_K": 574, "least_lattice_thermal_conductivity_at_300_K_by_Cahill's_model_in_W/(m_K)": 1.35, "lattice_thermal_conductivity_at_300_K_by_Slack's_formula_in_W/(m_K)": null}, "notes_on_the_results": {"notes": ["Sound, from the elastic constants by VASP's AM05: in a polycrystal 6.99 km/s lengthwise and 3.85 in shear, from a bulk modulus of 225 GPa, a shear modulus of 114 GPa and a density of 7.72 g/cm³. Its acoustic impedance is 54.0 MRayl.", "The three waves' speeds in km/s are 6.36, 4.64 and 4.64 along a. Over all directions they range from 2.91 to 7.60.", "Debye temperature: 574 K, from a mean speed of 4.22 km/s, which is over the single crystal's directions and weights the slowest waves most.", "Cahill's model gives 1.35 W/(m K) at 300 K for the conductivity that its lattice would have as a glass, which is roughly the least that it could have.", "In AM05 it is a metal, whose electrons carry and scatter heat, so Slack's estimate is left out."]}, "run_times": {"this_calculation": ["The learned potential PET-OMat, finite-difference Hessian to precondition DFT's relaxation, 3 runs (4 atoms): 1 to 10 s each on 4 vCPUs (AMD EPYC), summing to 21 s.", "VASP, AM05 relaxation in a fixed cell for the elastic constants, 3 runs (4 atoms, 19×19×19 k-mesh, spin-polarised): from 1.7 min (1 step) to 15 min (3 steps) on 16 vCPUs (AMD EPYC), summing to 31 min.", "Together these used 8.2 vCPU-hours."]}}